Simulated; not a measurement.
{"molecule": "AuMe(CO)", "what": "The cross section and rate for the ionisation of carbonyl(methyl)gold by electrons, with its polarisability, in the gas", "formula": "C2H3AuO", "ligands": {"Me": "methyl", "CO": "carbonyl"}, "about": "Each species is calculated as one molecule in vacuum, in its lowest form found. Molecules are chosen to fill series, and some have never been made.", "series": ["The ions of MMe(CO), in the gas", "The ions of AuMeL (L neutral), in the gas"], "method": {"structure": "The lowest form found of the neutral, a singlet, from starts that the learned potential OrbMol-v2 proposed. It was relaxed in ωB97X-D3(BJ), in PySCF.", "cross_section": "The binary-encounter-Bethe (BEB) model of Kim and Rudd (Phys. Rev. A 50, 3954), a formula with no fitted constant, on the binding and kinetic energies of Hartree–Fock orbitals from PySCF 2.15.1. Those are in def2-TZVP. The level with the largest share (100%) of the orbital that ωB97X-D3(BJ)'s ion lacks is moved to ωB97M-V's vertical ionisation energy, as is any that lies above that, and the others keep Hartree–Fock's energies, which are often too deep. The rates depend strongly on those levels, so they're rougher than the peak. It's the total over all the ions that a collision gives, but leaves out excitation followed by autoionisation. Orbitals of like energies are listed together. Atoms beyond Ne have that basis uncontracted, and SBKJC core potentials, after Huo and Kim (Chem. Phys. Lett. 319, 576). Ionisation from those cores is left out.", "on_G₀W₀'s_levels": "The same sum, on ωB97X-D3(BJ)'s orbitals in that basis, with their binding energies from PySCF's G₀W₀ (density-fitted, by analytic continuation), and with no level moved. Each estimates a band of the photoelectron spectrum, without spin–orbit coupling, though beyond about 20 eV a real band often breaks up into satellites. Levels that DFT puts deeper than 40 eV only keep DFT's energies, and are marked so. A level's make-up is Löwdin's, in the free atoms' orbitals.", "dipole_and_polarisability": "ωB97M-V without its VV10 term, in PySCF, with all electrons in x2c-TZVPPall and diffuse functions. The polarisability is the electronic part alone, from the dipole in small static fields."}, "checks_against_measurements": ["On 1 measured peak cross section of a transition metal's compound, BEB on Hartree–Fock's levels is off by 0.30 Å² (2.0%), but that is too few to judge. BEB on G₀W₀'s levels is off by 9.7%.", "The rates, and the cross sections away from the peak, aren't checked.", "On 23 measured first photoelectron bands of transition metals' compounds (mostly closed shells), G₀W₀ is off by a mean of 0.25 eV (2.6%) and at most 0.7 eV, which passes the limit of 5% that was set beforehand. Their deeper levels aren't checked.", "On 16 measured polarisabilities (of hydrides, halides, three metallocenes and OsO4), ωB97M-V is off by a mean of 0.31 Å³ (3.6%), which passes the limit of 6% that was set beforehand, as do its trends. It had no case like this one, so this counts as unchecked."], "vertical_ionisation_energy_eV": {"ωB97M-V": 9.43, "PBE0-D3(BJ)": 9.5, "r²SCAN-D4": 9.6, "B2GP-PLYP-D3(BJ)": 9.62, "CCSD(T)": 9.64}, "Hartree–Fock_orbitals_[binding_eV,kinetic_eV,electrons]": [[9.5, 29.8, 2, "moved to the ionisation energy"], [12.6, 52.7, 6], [13.2, 69.5, 4], [14.8, 40.7, 4], [18.7, 53.2, 4], [19.8, 50.5, 2], [23.2, 66.9, 2], [24.3, 35.2, 2], [42.6, 78.5, 2], [76.0, 68.0, 6], [128.8, 52.4, 2], [304.2, 435.9, 2], [311.0, 436.2, 2], [563.5, 794.4, 2]], "BEB_cross_section_Å²": {"10 eV": 0.0887, "12 eV": 0.415, "15 eV": 1.43, "20 eV": 3.65, "30 eV": 7.12, "50 eV": 10.2, "70 eV": 11.0, "100 eV": 11.0, "200 eV": 9.09, "500 eV": 5.55, "1000 eV": 3.42}, "its_peak": {"eV": 82, "Å²": 11.1}, "BEB_rate_coefficient_for_Maxwellian_electrons_m³_per_s": {"kT = 2 eV": {"value": 2.5e-16, "with_the_methods'_highest_and_lowest_ionisation_energies": [2.3e-16, 2.5e-16]}, "kT = 3 eV": {"value": 2e-15, "with_the_methods'_highest_and_lowest_ionisation_energies": [1.9e-15, 2e-15]}, "kT = 5 eV": {"value": 1.3e-14, "with_the_methods'_highest_and_lowest_ionisation_energies": [1.3e-14, 1.3e-14]}, "kT = 10 eV": {"value": 7.2e-14, "with_the_methods'_highest_and_lowest_ionisation_energies": [7.1e-14, 7.2e-14]}}, "on_G₀W₀'s_levels": {"G₀W₀_levels_[binding_eV,kinetic_eV,electrons,make-up]": [[9.5, 30.5, 2, "48% C 2p, 33% Au 6s"], [11.4, 55.3, 6, "58% Au 5d, 21% C 2p"], [11.4, 67.8, 4, "98% Au 5d"], [13.7, 37.4, 4, "41% C 2p, 31% Au 5d"], [17.5, 54.1, 6, "53% O 2p, 27% C 2p"], [20.4, 64.9, 2, "42% O 2p, 26% C 2s"], [21.4, 35.6, 2, "50% C 2s, 35% H 1s"], [36.6, 79.7, 2, "57% O 2s"], [67.8, 68.8, 6, "99% Au 5p", "DFT's"], [116.6, 53.8, 2, "98% Au 5s", "DFT's"], [278.5, 435.6, 2, "99% C 1s", "DFT's"], [284.3, 435.4, 2, "99% C 1s", "DFT's"], [526.6, 793.7, 2, "100% O 1s", "DFT's"]], "BEB_cross_section_Å²": {"10 eV": 0.0818, "12 eV": 0.582, "15 eV": 2.15, "20 eV": 4.81, "30 eV": 8.75, "50 eV": 12.0, "70 eV": 12.7, "100 eV": 12.6, "200 eV": 10.3, "500 eV": 6.24, "1000 eV": 3.83}, "its_peak": {"eV": 79, "Å²": 12.8}, "BEB_rate_coefficient_for_Maxwellian_electrons_m³_per_s": {"kT = 2 eV": 3.4e-16, "kT = 3 eV": 2.8e-15, "kT = 5 eV": 1.8e-14, "kT = 10 eV": 8.9e-14}, "agreement": "Its first level, at 9.46 eV, is within 1% of ωB97M-V's vertical ionisation energy without its spin–orbit shift. Its peak is 16% above that on Hartree–Fock's levels, and its rate at kT = 3 eV is 37% above theirs."}, "in_ωB97M-V": {"dipole_moment_D": 2.12, "mean_polarisability_Å³": 9.06}, "atoms_in_ωB97X-D3(BJ)_Å": "Au 0.000 0.000 0.000; C -0.422 1.291 -1.535; H -1.472 1.596 -1.514; H -0.227 0.824 -2.505; H 0.192 2.194 -1.468; C 0.401 -1.233 1.469; O 0.632 -1.941 2.314", "run_times": ["ωB97X-D3(BJ) relaxations of a neutral species, with its vibrations, and its single points in four functionals and with spin–orbit coupling, and its ions at that structure, its Hartree–Fock orbitals and its dipole in small fields, in PySCF (7 atoms): 750 s on 4 vCPUs (Intel Xeon).", "ωB97X-D3(BJ) single points of a neutral and its cation, with the neutral's Hartree–Fock orbitals and G0W0 levels, in PySCF (7 atoms): 38 s on 4 vCPUs (Intel Xeon)."]}